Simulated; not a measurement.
{"formula": "YB3O6", "space_group": "Ibam", "property": "point defect", "of": {"defect": "Si on B's site", "site": ["B", "8j", 0.1199, 0.3142, 0]}, "method": {"name": "DD-RSH-CAM supercell at one k-point, with the atoms held where r²SCAN left them after a search in PBEsol, and corrected for its size", "program": "VASP 6.6.1, with our DFT code for the band gap and the permittivities, and pydefect 0.10.1 for the correction", "known_error": "Seventeen donors' levels were 0.19 eV from measured ones on average, but the six deeper than 0.1 eV were 0.4 off and the worst 1.7."}, "notes": ["Only the nearest neighbours are listed, so longer bonds may be left out.", "In our tests on nine oxides of Zn, Cd or main-group metals, DD-RSH-CAM's gap was always wider than the measured one, by 0.7 eV on average. So this gap may be too wide, and levels may lie nearer one edge or both than is given.", "The remaining notes are on the crystal's structure and ground state.", "The gap in r²SCAN is typically 20 to 30% too narrow, by our tests."], "caution": "Some of these results are doubtful; see the notes after them.", "values": {"host_band_gap_eV": 9.14, "stable_charges": [1, -1], "transition_levels": [{"charges": "+1/-1", "above_valence_band_eV": 6.3, "below_conduction_band_eV": 2.84}]}, "structure": {"cell": {"a": 6.062, "b": 8.327, "c": 7.759}, "sites": [["Y", "4a", 0, 0, 0.25], ["B", "4b", 0.5, 0, 0.25], ["B", "8j", 0.1199, 0.3142, 0], ["O", "8j", 0.0664, 0.1588, 0], ["O", "16k", 0.1529, 0.3997, 0.1519]], "relaxed_in": "r²SCAN", "starting_structure": "a calculated one from the Materials Project"}, "ground_state": {"method": "r²SCAN", "program": "our DFT code", "energy_above_hull_meV_per_atom": 0, "magnetic_order": "none"}, "notes_on_the_results": {"notes": ["Charges from +1 to −1 were calculated, in a supercell of 80 atoms whose images lie 9.8 Å apart. There, at one mean-value k-point, away from Γ, VASP relaxed ten defect structures with PBEsol, and then, with r²SCAN, the best at each charge that the defect held. A relaxation stops, often at its first step in the second functional, once it is predicted to gain under 4 meV more in the first or 8 meV in the second, and that gain is counted. One that runs out of steps may have up to 50 meV left. The size correction (after Kumagai and Oba) uses a static permittivity of 7.4 to 8.9 by axis. Of two sites it is on the one that is lowest at a charge of +1, by 0.38 eV in PBEsol. Its other charges were started only there, and on another site its levels may differ.", "VASP then ran DD-RSH-CAM on three of the defect's structures and on the perfect cell, with the atoms held. Those are the states that were stable in r²SCAN or might become so, and the hybrid hasn't tested any other charge. The valence-band top is the perfect cell's highest level, moved by r²SCAN's step from its k-point to the true top, and the gap of 9.1 eV is DD-RSH-CAM's by our DFT code. DD-RSH-CAM's share of exact exchange falls from 100% at short range to 33% at long range, which is the inverse of the crystal's electronic permittivity, and is half way between at 0.3 Å.", "As the Fermi level rises through the gap, the defect's charge goes from +1 to −1. (+1/−1) lies 6.30 eV above the valence-band top and 2.84 eV below the conduction-band bottom. It takes more than one electron at once (negative U), and there the charge 0 lies 1.11 eV higher.", "Counting from the valence-band top, the study from r²SCAN's energies, in HSE06's gap of 6.9 eV, has (+1/−1) at 4.47 eV. That puts (+1/−1) 2.46 eV below HSE06's conduction-band bottom.", "At a charge of +1, it has 4 O at 1.57 to 1.68 Å, where B had 3 O at 1.33 to 1.39 Å, and lies 0.5 Å off the site. At a charge of −1, it has 3 O at 1.61 to 1.66 Å, where B had 3 O at 1.33 to 1.39 Å, and lies 0.7 Å off the site.", "Another form of this crystal is 1 meV per atom lower, so this one may be unstable to a distortion that this supercell can't hold.", "The remaining notes are on the crystal's structure and ground state.", "The crystal's relaxation began in space group C2/c with 20 atoms in the primitive cell, and ended within 0.03 Å of the higher symmetry of space group Ibam."]}, "run_times": {"this_property": ["Our DFT code, r²SCAN DFPT permittivity and Born charges with their ground state (20 atoms, 45 k-points, further k-points of its own for the field's response): 10 s on 16 vCPUs (AMD EPYC).", "Our DFT code, RPA@r²SCAN dielectric matrix at one q-point with its ground state (20 atoms, 3 k-points, 817 empty bands, 150 eV screening cutoff): 18 s on 16 vCPUs (Intel Xeon).", "Our DFT code, DD-RSH-CAM single point (20 atoms, 3×3×3 k-mesh): 24 s on 16 vCPUs (Intel Xeon).", "Our DFT code, DD-RSH-CAM's screened stand-in single point with band energies (20 atoms, 3×3×3 k-mesh, bands at 1 k-point): 52 s on 16 vCPUs (Intel Xeon).", "Our DFT code, r²SCAN single point (20 atoms, 45 k-points): 13 s on 4 vCPUs (Intel Xeon).", "Our DFT code, r²SCAN single point (20 atoms, 6×6×6 k-mesh): 7 s on 16 vCPUs (AMD EPYC).", "Our DFT code, HSE06 single point with band energies (20 atoms, 3×3×3 k-mesh, bands at 1 k-point): 21 s on 16 vCPUs (AMD EPYC).", "Our DFT code, r²SCAN single point with band energies (20 atoms, 100 k-points, bands at 4 k-points): 10 s on 4 vCPUs (Intel Xeon).", "Our DFT code, r²SCAN DFPT Γ-point phonons, permittivity and Born charges with their ground state (20 atoms, 45 k-points, further k-points of its own for the field's response): 19 s on 16 vCPUs (AMD EPYC).", "pydefect, finite-size charge corrections, 11 runs: 2 to 3 s each on 4 vCPUs, summing to 25 s.", "Its runs, timed or not, include those on the perfect crystal, and the semilocal search for the defect's structures."]}}